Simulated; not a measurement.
{"formula": "LaMnSbO6", "space_group": "P312", "property": "surface energy and band edges", "of": {"face": "(1 0 -1 0)", "terminations": ["Mn, with 2 O at 0.15 Å beneath it as cut", "LaO2, with Sb at 1.51 Å beneath it as cut"]}, "method": {"name": "r²SCAN+U (U = 1.7 eV on Mn) on a slab, with HSE06 for the band edges that are marked so", "program": "dft"}, "notes": ["The cut breaks 7.5 La–O (2.45 Å) and 7.5 Mn–O (1.91 Å) bonds per nm², for the two new faces together.", "The slab's two sides differ, so its energy and stress are their means, and any pair of numbers is in the order of the terminations.", "With a U, the d or f electrons at a face may have several states, and no other was sought.", "The slab is bare and stoichiometric. A learned potential (PET-OMat) chose its cut and starting positions, from which r²SCAN+U relaxed it, with its middle held.", "The values leave out spin–orbit coupling.", "The remaining notes are on the crystal's structure and ground state.", "In our tests on oxides, the gap in r²SCAN with a U missed measured ones by 0.5 eV on average, and was about as often too wide as too narrow.", "r²SCAN+U can choose the wrong magnetic order, or give one to a crystal that really has none."], "caution": "Some of these results are doubtful; see the notes after them.", "structure": {"cell": {"a": 5.13, "c": 5.225}, "sites": [["La", "1a", 0, 0, 0], ["Mn", "1d", "1/3", "2/3", 0.5], ["Sb", "1f", "2/3", "1/3", 0.5], ["O", "6l", 0.0107, 0.379, 0.2926]], "relaxed_in": "r²SCAN+U (U = 1.7 eV on Mn)", "starting_structure": "a calculated one, made by putting other elements into a structure from the Materials Project or the Crystallography Open Database and relaxing it with the learned potential PET-OMat", "slab": {"atoms": 90, "thickness_A": 22.2, "surface_cell": {"a": 7.32, "b": 7.32, "gamma": 88.9}}}, "values": {"mean_surface_energy_J_per_m2": null, "ionisation_energy_eV": null, "electron_affinity_eV": null}, "ground_state": {"method": "r²SCAN+U", "program": "dft", "energy_above_hull_meV_per_atom": 0, "magnetic_order": "antiferromagnetic"}, "notes_on_the_results": {"notes": ["The slab, or the cell that it's set against, may not have kept the crystal's state of spins and orbitals, since the slab has under a quarter of that cell's gap. So its figures are unreliable, and none is given as a value."], "on_the_method": {"known_error": "None applies, since it gives no value."}}, "run_times": {"this_property": ["The learned potential PET-OMat, first guess at the structure, which DFT may not use (18 atoms): 7 s on 4 vCPUs (Intel Xeon).", "The learned potential PET-OMat, screening and relaxations of candidate slabs, 5 runs: from 75 s (at most 96 atoms, 1 face) to 6.5 min (at most 96 atoms, 9 faces) on 16 vCPUs (AMD EPYC), summing to 19 min.", "r²SCAN+U single point, 14 runs (spin-polarised): from 25 s (36 atoms, 6 k-points, cell with vacuum) to 11 min (54 atoms, 88 k-points, cell with vacuum) on 16 vCPUs (AMD EPYC), summing to 41 min.", "r²SCAN+U single point, 4 runs (18 atoms, spin-polarised): from 23 s (48 k-points) to 33 s (60 k-points) on 4 vCPUs (AMD EPYC), summing to 1.9 min.", "r²SCAN+U single point (90 atoms, 64 k-points, spin-polarised, cell with vacuum): 6.4 min on 32 vCPUs (AMD EPYC).", "r²SCAN+U relaxation in a fixed cell, 7 runs (spin-polarised, cell with vacuum): from 46 s (36 atoms, 8 k-points, 5 steps) to 38 min (90 atoms, 25 k-points, 27 steps) on 16 vCPUs (AMD EPYC), summing to 52 min.", "r²SCAN+U single point with band energies, 2 runs (spin-polarised, cell with vacuum): 1.8 min (54 atoms, 12 k-points, bands at 22 k-points) and 4.3 min (108 atoms, 6 k-points, bands at 14 k-points) on 16 vCPUs (AMD EPYC).", "r²SCAN+U single point with band energies, 2 runs (18 atoms, bands at 1 k-point, spin-polarised): 16 s (30 k-points) and 16 s (32 k-points) on 4 vCPUs (AMD EPYC).", "HSE06 single point with band energies (18 atoms, 30 k-points, bands at 2 k-points, spin-polarised): 73 s on 16 vCPUs (AMD EPYC).", "HSE06 single point, 3 runs (spin-polarised, cell with vacuum): from 2.0 min (36 atoms, 6 k-points) to 8.9 min (54 atoms, 9 k-points) on 16 vCPUs (AMD EPYC), summing to 16 min.", "Together these used 40 vCPU-hours.", "These runs were for 4 cuts of its faces together."]}}